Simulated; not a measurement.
{"formula": "Rb2CoPd2S4", "space_group": "Fmmm", "property": "band gap", "method": {"name": "HSE06, without phonons or spin–orbit coupling", "program": "dft", "known_error": "In our tests on 44 magnetic insulators of 3d metals, HSE06 missed the measured gap, mostly an edge of absorption, by 0.7 eV on average, and was usually too wide."}, "notes": ["Whether the gap is direct is judged in the zone of the magnetic cell, which is twice as large as the crystal's primitive cell and folds its bands.", "HSE06 can open a false gap in a magnetic chalcogenide, pnictide or intermetallic compound of V, Cr, Fe, Co or Ni that is really a metal, or make a real gap far too wide: in one of our tests three times the measured one.", "The remaining notes are on the crystal's structure and ground state.", "r²SCAN's large moments can open a gap in a chalcogenide or pnictide of Fe, Co or Ni that is really a metal, as FeSe is, though a real gap may also be over twice as wide.", "r²SCAN+rVV10 can choose the wrong magnetic order, or give one to a crystal that really has none."], "values": {"band_gap_eV": 1.89, "gap_type": "indirect", "least_direct_gap_eV": 2.06}, "structure": {"cell": {"a": 6.238, "b": 10.057, "c": 13.486}, "sites": [["Rb", "8i", 0, 0, 0.34], ["Co", "4a", 0, 0, 0], ["Pd", "8e", 0.25, 0.25, 0], ["S", "16m", 0, 0.1606, 0.1124]], "relaxed_in": "r²SCAN+rVV10", "starting_structure": "a calculated one, made by putting other elements into a structure from the Materials Project or the Crystallography Open Database and relaxing it with the learned potential PET-OMat"}, "ground_state": {"method": "r²SCAN+rVV10", "program": "dft", "energy_above_hull_meV_per_atom": 21, "band_gap_eV": 0.78, "magnetic_order": "antiferromagnetic"}, "run_times": {"this_property": ["HSE06 single point with band energies (18 atoms, 24 k-points, bands at 7 k-points, spin-polarised): 42 s on 16 vCPUs (AMD EPYC)."]}}